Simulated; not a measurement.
{"formula": "Zn2Fe3CrO8", "space_group": "R-3m", "property": "band gap", "method": {"name": "HSE06, without phonons or spin–orbit coupling", "program": "dft", "known_error": "In our tests on 44 magnetic insulators of 3d metals, HSE06 missed the measured gap, mostly an edge of absorption, by 0.7 eV on average, and was usually too wide."}, "notes": ["The least direct gap is taken within one spin.", "Excitations within a partly filled d shell can absorb light far below this gap.", "Coordinates of k are in the reciprocal axes of the conventional cell.", "The remaining notes are on the crystal's structure and ground state.", "r²SCAN+U can choose the wrong magnetic order, or give one to a crystal that really has none."], "values": {"band_gap_eV": 2.87, "gap_type": "indirect", "valence_top_at": "zone-boundary point k = (0, 0.5, 1)", "conduction_bottom_at": "Γ", "least_direct_gap_eV": 3.06, "least_direct_gap_at": "zone-boundary point k = (0, 0, 1.5)", "sizes_of_the_largest_moments_within_atomic_spheres_μB": {"Fe": 4.05, "Cr": 2.47, "O": 0.3}}, "structure": {"cell": {"a": 5.958, "c": 14.552}, "sites": [["Zn", "6c", 0, 0, 0.3745], ["Fe", "9d", 0.5, 0, 0.5], ["Cr", "3a", 0, 0, 0], ["O", "6c", 0, 0, 0.2399], ["O", "18h", 0.1522, 0.8478, 0.0851]], "relaxed_in": "r²SCAN+U (U = 2.5 eV on Fe and 1 eV on Cr)", "starting_structure": "a calculated one from the Materials Project"}, "ground_state": {"method": "r²SCAN+U", "program": "dft", "energy_above_hull_meV_per_atom": 0, "band_gap_eV": 1.82, "magnetic_order": "ferrimagnetic"}, "notes_on_the_results": {"notes": ["Both edges belong to the minority spin."]}, "run_times": {"this_property": ["HSE06 single point with band energies (14 atoms, 4×4×4 k-mesh, bands at 2 k-points, spin-polarised): 37 s on 16 vCPUs (Intel Xeon 6975P-C)."]}}